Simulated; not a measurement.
{"formula": "SrFe12O19", "space_group": "P6_3/mmc", "property": "a calculation that gave no result", "of": "relaxed structure and ground state", "method": {"name": "vdW-DF-cx", "program": "VASP 6.6.1", "in_general": "The crystal is relaxed with density functional theory in VASP, a plane-wave PAW code, using vdW-DF-cx, a nonlocal van der Waals functional, with spin. DFT starts from a learned potential's guess (PET-MAD or PET-OMat) where that lies near the starting structure, and from the starting structure too where the guess goes far. A few collinear magnetic orders are tried wherever a moment survives, and the relaxation keeps the starting symmetry unless such an order lowers it. All this is at 0 K, for perfectly ordered crystals, without zero-point energy, spin–orbit coupling or a Hubbard U. VASP gives the energies, forces and stresses, and our own optimiser moves the atoms and the cell, with the stress corrected for the finite cutoff."}, "notes": ["Its times may leave out other runs that it had begun."], "structure": {"relaxed_in": null, "starting_structure": "a measured one from the Crystallography Open Database", "before_relaxation": {"space_group": "P6_3/mmc", "cell": {"a": 5.886, "c": 23.054}, "sites": [["Sr", "2c", "1/3", "2/3", 0.25], ["Fe", "2a", 0, 0, 0], ["Fe", "2b", 0, 0, 0.25], ["Fe", "4f", "1/3", "2/3", 0.5258], ["Fe", "4f", "1/3", "2/3", 0.6902], ["Fe", "12k", 0.1674, 0.3348, 0.1091], ["O", "4e", 0, 0, 0.1527], ["O", "4f", "1/3", "2/3", 0.0602], ["O", "6h", 0.8185, 0.637, 0.25], ["O", "12k", 0.1596, 0.3192, 0.5553], ["O", "12k", 0.4871, 0.9742, 0.1533]]}}, "notes_on_the_results": {"notes": ["It was stopped before it finished."]}, "run_times": {"this_calculation": ["The learned potential PET-OMat, first guess at the structure, which DFT may not use (64 atoms): 16 s on 4 vCPUs (Intel Xeon).", "VASP, vdW-DF-cx single point (64 atoms, 9 k-points, spin-polarised, light settings): 14 min on 32 vCPUs (AMD EPYC).", "The learned potential PET-OMat, finite-difference Hessian to precondition DFT's relaxation (64 atoms): 15 s on 4 vCPUs (AMD EPYC).", "VASP, vdW-DF-cx relaxation, unfinished (64 atoms, 50 k-points, spin-polarised): 10 h on 32 vCPUs (Intel Xeon).", "Together these used 328 vCPU-hours."]}}